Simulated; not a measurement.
{"formula": "Zr2Nb3Si4", "space_group": "P2_1/c", "property": "orbital make-up of the electronic states", "method": {"name": "r²SCAN, with Löwdin's projections of the states", "program": "our DFT code", "known_error": "In our tests on 61 crystals, our DFT code and VASP agreed within 0.05 eV on a centre and 1 point on a share nine times in ten, but another choice of orbitals often changes a share by 10 to 60% of itself, and typically moves a centre by 0.1 eV, or by 0.3 for an early metal's d and 0.7 for a metal's p."}, "notes": ["Our DFT code projects the states on free atoms' orbitals, made orthogonal by Löwdin's method, and our own script averages over energy, so counts and shares are approximate.", "A shell's centre is the mean energy of the middle 80% of its filled states, over all its element's atoms, and its marks are the means around their 10% and 90% points. Its count includes its share of the bonds, so a formally empty shell has one too.", "Energies are from the Fermi level, and states are counted down to −17 eV. A shell may have gaps between its marks, so its centre is a mean and needn't be a level. Weight in a distant band can pull a mark far out, and the centre too.", "Densities of states are of both spins, and are converged to about 5%, except beside narrow peaks and in dips. Those at the Fermi level are averaged over about 0.1 eV, so beside a steep edge they take in its tail.", "The rest of the states lies in shells that aren't named, such as most elements' outer s, or in no orbital, as between the atoms. Most metals' empty p shells aren't projected on, so their neighbours' counts and shares take in part of that weight."], "values": {"filled_shells": {"Zr 4d": {"electrons_per_atom": 3.2, "centre_eV": -2.64, "lower_mark_eV": -6.5, "upper_mark_eV": -0.9}, "Nb 4d": {"electrons_per_atom": 4.5, "centre_eV": -2.82, "lower_mark_eV": -6.4, "upper_mark_eV": -0.9}, "Si 3p": {"electrons_per_atom": 2.8, "centre_eV": -3.78, "lower_mark_eV": -6.5, "upper_mark_eV": -2.0}}, "states_at_the_fermi_level_per_eV_per_atom": 0.32, "mean_states_per_eV_per_atom_in_ranges_from_the_fermi_level": {"−1.5 to 0 eV": 0.37, "−0.3 to 0 eV": 0.32, "0 to 0.3 eV": 0.4, "0 to 1.5 eV": 0.61}, "shares_at_the_fermi_level_percent": {"Nb 4d": 55, "Zr 4d": 28, "Si 3p": 10, "the rest": 6}, "states_at_the_fermi_level_per_eV_per_atom_of_its_element": {"Zr 4d": 0.41, "Nb 4d": 0.53, "Si 3p": 0.075}}, "structure": {"cell": {"a": 6.877, "b": 6.877, "c": 6.724, "beta": 109.2}, "sites": [["Zr", "4e", 0.3101, 0.1717, 0.4364], ["Nb", "2a", 0, 0, 0], ["Nb", "4e", 0.2485, 0.6771, 0.2535], ["Si", "4e", 0.0086, 0.1252, 0.6284], ["Si", "4e", 0.4241, 0.5347, 0.643]], "relaxed_in": "r²SCAN", "starting_structure": "a calculated one from the Alexandria database"}, "ground_state": {"method": "r²SCAN", "program": "our DFT code", "energy_above_hull_meV_per_atom": 0, "magnetic_order": "none"}, "notes_on_the_results": {"notes": ["Within 1.5 eV of the Fermi level the density of states, per eV and atom and averaged over about 0.1 eV, is highest (0.91) at the upper end of that range. Within 1.5 eV of the Fermi level it is lowest (0.14) at −0.45 eV."]}, "run_times": {"this_property": ["Our DFT code, r²SCAN single point with density of states (18 atoms, 180 k-points, 1,100-point k-mesh for the density of states): 64 s on 16 vCPUs (AMD EPYC)."]}}